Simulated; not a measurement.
{"formula": "V2MoIr", "space_group": "P4/mmm", "property": "magnetic ground state among collinear orders", "method": {"name": "r²SCAN", "program": "dft", "known_error": "On metals of V to Ni other than oxides and halides in our tests, it told rightly whether a magnet has a net moment or is an antiferromagnet in 82 of 96, made strong magnets' net moments 14% too large on average, and gave moments to 13 of 22 that have no magnetic order. Its competing phases and elements may have used any of our builds. Put on one zero, their energies agreed within 0.13 meV per atom in nine of ten, but about one magnetic run in fifty ended in another state."}, "notes": ["The moments are spins alone, and a site's is that within a sphere whose radius is about 0.4 of its atom's shortest bond.", "The values with spin–orbit coupling rest on a further run, with no atom moved and the spins started along c. All the others leave it out.", "The polarisation is averaged over about 0.1 eV.", "Moments that are too large can reverse the polarisation's sign, as they do in iron.", "In our tests r²SCAN made most magnetic metals' net moments too large, a few by over half. A weak moment can be several times too large, and even a large one may not be real."], "caution": "Some of these results are doubtful; see the notes after them.", "structure": {"cell": {"a": 4.297, "c": 3.029}, "sites": [["V", "2e", 0, 0.5, 0.5], ["Mo", "1a", 0, 0, 0], ["Ir", "1c", 0.5, 0.5, 0]], "relaxed_in": "r²SCAN", "starting_structure": "a calculated one from the Alexandria database"}, "values": {"magnetic_order": "ferrimagnetic", "kind_of_order_is_decided_in_this_method": true, "net_moment_μB_per_formula_unit": 0.83, "magnetisation_T": 0.17, "site_moments_μB": {"V": 0.56, "Mo": -0.34}, "spin_polarisation_at_fermi_level_percent": 68, "with_spin_orbit": {"sizes_of_spin_moments_μB": {"V": 0.54, "Mo": 0.32}, "net_spin_moment_μB_per_formula_unit": 0.78}, "without_it_on_the_same_k_points": {"sizes_of_spin_moments_μB": {"V": 0.55, "Mo": 0.33}, "net_spin_moment_μB_per_formula_unit": 0.81}, "list_of_orders": [{"order": "the ground state's order (spins opposed in all of the Mo–V pairs at 2.63 Å)", "energy_meV_per_magnetic_atom": 0}, {"order": "no moments", "energy_meV_per_magnetic_atom": 6.4}]}, "ground_state": {"method": "r²SCAN", "program": "dft", "energy_above_hull_meV_per_atom": 59}, "notes_on_the_results": {"notes": ["By their coarse meshes of k-points, the list's energies can be several meV off.", "Another structure of this formula, one built by analogy with a form of Ta₂MoIr, in space group Fm-3m, lies 29 meV per atom below the crystal.", "Spins are opposed in all of the Mo–V pairs at 2.63 Å and in none of the Mo–Mo pairs at 3.03 Å. DFT often gives a metal weak moments that the real one lacks, so this one's may not be real.", "This is the lowest state found from ten collinear starts. The list's distances and energies, per V or Mo atom, are from rougher runs with fewer k-points, on the structure relaxed from parallel spins. Some spins of a parallel start turned over by themselves, so there is no relaxed parallel state to compare with."]}}